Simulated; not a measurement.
{"formula": "Mn2FeGa3", "space_group": "Cmce", "property": "electric field gradients and quadrupole couplings", "method": {"name": "r²SCAN", "program": "dft", "known_error": "In our tests on 74 crystals, none a known magnet or with a U, 83 quadrupole couplings lay typically 10% from the measured ones, but small ones can be far off, and in four salts with nearly degenerate d orbitals Fe's Mössbauer splittings were mostly 1.6 to 3 times too large."}, "notes": ["The gradients are for atoms at rest. Vzz is the tensor's principal value of largest size. A coupling is the size of eQVzz/h, for the isotope's tabulated quadrupole moment Q (Stone, IAEA, INDC(NDS)-0833, 2021). A site's number counts its element's sites in the structure's order.", "The gradients are those of the magnetic state, whose order, uneven filling of the orbitals or slight distortion can give a site a gradient or an asymmetry that the structure's symmetry forbids. Where it makes a site's atoms differ, the largest is given. An NQR line leaves out the hyperfine field of that order, which would split it.", "The remaining notes are on the crystal's structure and ground state.", "r²SCAN puts the magnetic metals Cr, Fe and Co too low in energy beside many of their compounds, so one that has been made can seem unstable, most of all where that element is among its competing phases.", "r²SCAN can give a metal moments that are too large, or that the real one lacks, and can choose the wrong order.", "r²SCAN's large moments on Mn made several metals' volumes over 5% too large in our tests."], "caution": "Some of these results are doubtful; see the notes after them.", "structure": {"cell": {"a": 7.385, "b": 7.688, "c": 11.566}, "sites": [["Mn", "8f", 0, 0.1235, 0.2496], ["Mn", "8f", 0, 0.1298, 0.919], ["Fe", "8f", 0, 0.1214, 0.5811], ["Ga", "8e", 0.25, 0.3739, 0.25], ["Ga", "16g", 0.2495, 0.1239, 0.0833]], "relaxed_in": "r²SCAN", "starting_structure": "a calculated one from the Alexandria database"}, "values": {"sites": {"Mn1": {"Vzz_1e21_V_per_m2": 5.03, "asymmetry": 0.02, "isotope": "55Mn", "quadrupole_coupling_size_MHz": 40.2, "highest_NQR_line_MHz": 12.0}, "Mn2": {"Vzz_1e21_V_per_m2": 5.07, "asymmetry": 0.1, "isotope": "55Mn", "quadrupole_coupling_size_MHz": 40.5, "highest_NQR_line_MHz": 12.1}, "Fe": {"Vzz_1e21_V_per_m2": -2.39, "asymmetry": 0.8}, "Ga1": {"Vzz_1e21_V_per_m2": -3.9, "asymmetry": 0.1, "Vzz_axis": "along a", "isotope": "69Ga", "quadrupole_coupling_size_MHz": 16.1, "highest_NQR_line_MHz": 8.08}, "Ga2": {"Vzz_1e21_V_per_m2": -3.89, "asymmetry": 0.05, "Vzz_axis": "along a", "isotope": "69Ga", "quadrupole_coupling_size_MHz": 16.1, "highest_NQR_line_MHz": 8.05}}}, "ground_state": {"method": "r²SCAN", "program": "dft", "energy_above_hull_meV_per_atom": 6, "magnetic_order": "antiferromagnetic"}, "notes_on_the_results": {"notes": ["By Löwdin's projections, Ga1's p orbital along the axis of Vzz holds 1.00 electrons, and the two across it 0.81 each on average; Ga2's p orbital along the axis of Vzz holds 0.99 electrons, and the two across it 0.81 each on average. These counts move charge from anions to cations, so they compare only between sites with like neighbours, and to about 0.03 electron. In our tests an imbalance of under 0.2 electron followed the gradient poorly.", "At Mn1, Mn2 and Fe, a coarser mesh of k-points may change the gradient by up to a quarter, or by 0.04 × 10²¹ V/m² where it is small.", "Where the asymmetry is near 1, Vzz's sign and axis say little."]}, "run_times": {"this_property": ["r²SCAN single point with electric field gradients, 2 runs (48 atoms, spin-polarised): 2.1 min (90 k-points) and 2.4 min (150 k-points) on 16 vCPUs (AMD EPYC).", "r²SCAN single point (48 atoms, 150 k-points, spin-polarised): 2.2 min on 16 vCPUs (AMD EPYC).", "Together these used 1.8 vCPU-hours."]}}